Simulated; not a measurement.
{"formula": "CsTlGeS3", "space_group": "P-1", "property": "effective masses", "method": {"name": "r²SCAN+rVV10 without spin–orbit coupling or phonons, as the bare bands' conductivity masses, averaged over each edge's carriers at 300 K", "program": "The DFT code and BoltzTraP2 26.3.1", "known_error": "In our tests against HSE06 with spin–orbit coupling, r²SCAN's mean masses were 8% off for the electrons of 12 semiconductors and 13% off for the holes of nine, which were mostly too light."}, "notes": ["A carrier's mass is the harmonic mean over directions.", "The distance to the next band is the least at one k-point, among the states within 0.1 eV of the edge.", "Spin–orbit coupling on its heavy atoms can change the masses markedly.", "Coordinates of k are in the reciprocal axes of the conventional cell.", "The remaining notes are on the crystal's structure and ground state.", "The gap in r²SCAN+rVV10 is typically 20 to 30% too narrow, by our tests."], "structure": {"cell": {"a": 6.928, "b": 7.312, "c": 8.584, "alpha": 75.31, "beta": 66.42, "gamma": 65.48}, "sites": [["Cs", "2i", 0.2199, 0.4214, 0.1721], ["Tl", "2i", 0.4098, 0.8108, 0.382], ["Ge", "2i", 0.1223, 0.9522, 0.8098], ["S", "2i", 0.1508, 0.1753, 0.5889], ["S", "2i", 0.2404, 0.9887, 0.0102], ["S", "2i", 0.2896, 0.643, 0.743]], "relaxed_in": "r²SCAN+rVV10", "starting_structure": "a calculated one from the Open Quantum Materials Database"}, "values": {"electron_mass_mₑ": 1.2, "electron_masses_by_direction_mₑ": {"at 14° from the normal to the ac plane": 0.76, "at 16° from a": 1.3, "at 11° from the normal to the ab plane": 2.0}, "electron_density_of_states_mass_mₑ": 1.7, "effective_density_of_conduction_states_at_300_K_per_cm3": 5.6e+19, "conduction_bottom_at": "near k = (0, 0, 0.33)", "distance_to_the_next_conduction_band_eV": 0.85, "hole_mass_mₑ": 1.4, "hole_masses_by_direction_mₑ": {"at 9° from a": 0.84, "at 10° from the normal to the ab plane": 2.0, "at 8° from the normal to the ac plane": 2.3}, "hole_density_of_states_mass_mₑ": 1.5, "effective_density_of_valence_states_at_300_K_per_cm3": 4.5e+19, "valence_top_at": "zone-boundary point k = (0.5, 0.5, 0.5)", "distance_to_the_next_valence_band_eV": 0.28}, "ground_state": {"method": "r²SCAN+rVV10", "program": "dft", "energy_above_hull_meV_per_atom": 0, "magnetic_order": "none"}, "run_times": {"this_property": ["r²SCAN+rVV10 single point with band energies, 5 runs (12 atoms, 36 k-points): from 9 s (bands at 92 k-points) to 30 s (bands at 320 k-points) on 16 vCPUs (Intel Xeon), summing to 97 s.", "r²SCAN+rVV10 single point with band energies (12 atoms, 36 k-points, bands at 1 k-point): 14 s on 4 vCPUs (Intel Xeon).", "BoltzTraP2, band interpolation and Boltzmann transport (12 atoms, 3 bands, 606 irreducible k-points): 5 s on 4 vCPUs (AMD EPYC).", "Together these used 27 vCPU-minutes."]}}